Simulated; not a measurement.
{"formula": "C7H8N2O4", "space_group": "P-1", "property": "effective masses", "method": {"name": "r²SCAN+rVV10 without spin–orbit coupling or phonons, as the bare bands' conductivity masses, averaged over each edge's carriers at 300 K", "program": "The DFT code and BoltzTraP2 26.3.1"}, "notes": ["A carrier's mass is the harmonic mean over directions.", "The distance to the next band is the least at one k-point, among the states within 0.1 eV of the edge.", "Coordinates of k are in the reciprocal axes of the conventional cell.", "The remaining notes are on the crystal's structure and ground state.", "In a crystal of molecules, the gap in r²SCAN+rVV10 was typically 35 to 45% narrower than by G₀W₀ in our tests."], "caution": "Some of these results are doubtful; see the notes after them.", "values": {"electron_mass_mₑ": 2.5, "electron_masses_by_direction_mₑ": {"at 9° from the normal to the bc plane": 1.3, "at 7° from b": 2.9, "at 6° from the normal to the ab plane": 9.1}, "electron_density_of_states_mass_mₑ": 2.7, "effective_density_of_conduction_states_at_300_K_per_cm3": 1.1e+20, "conduction_bottom_at": "zone-boundary point k = (0.5, 0.5, 0.5)", "distance_to_the_next_conduction_band_eV": 0.41, "hole_mass_mₑ": 4.6, "hole_masses_by_direction_mₑ": {"at 14° from a": 2.0, "at 16° from [1−1−1]": 12, "at 2° from [01−1]": 16}, "hole_density_of_states_mass_mₑ": 5.3, "effective_density_of_valence_states_at_300_K_per_cm3": 3e+20, "valence_top_at": "zone-boundary point k = (0.5, 0.5, 0.5)", "distance_to_the_next_valence_band_eV": 0.14}, "structure": {"cell": {"a": 7.432, "b": 7.397, "c": 8.222, "alpha": 71.98, "beta": 82.66, "gamma": 65.68}, "sites": [["C", "2i", 0.0716, 0.3731, 0.298], ["C", "2i", 0.1267, 0.6169, 0.7253], ["C", "2i", 0.166, 0.2843, 0.4476], ["C", "2i", 0.1857, 0.0948, 0.0236], ["C", "2i", 0.1902, 0.9418, 0.1691], ["C", "2i", 0.3665, 0.271, 0.4719], ["C", "2i", 0.3873, 0.7973, 0.9804], ["H", "2i", 0.0978, 0.2149, 0.5601], ["H", "2i", 0.1387, 0.4405, 0.1835], ["H", "2i", 0.1102, 0.2602, -0.0063], ["H", "2i", 0.1229, 0.9463, 0.2924], ["H", "2i", 0.3474, 0.6785, 0.6119], ["H", "2i", 0.3502, 0.0744, 0.7863], ["H", "2i", 0.3572, 0.6127, 0.2244], ["H", "2i", 0.4898, 0.6857, 0.9192], ["O", "2i", 0.2062, 0.5388, 0.8663], ["O", "2i", 0.2066, 0.6985, 0.5852], ["O", "2i", 0.4452, 0.1755, 0.6156], ["O", "2i", 0.449, 0.3572, 0.3442], ["N", "2i", 0.3096, 1.0005, 0.9082], ["N", "2i", 0.3162, 0.7586, 0.1384]], "relaxed_in": "r²SCAN+rVV10", "starting_structure": "a measured one from the Crystallography Open Database"}, "ground_state": {"method": "r²SCAN+rVV10", "program": "dft", "energy_above_hull_meV_per_atom": 203, "magnetic_order": "none"}, "notes_on_the_results": {"notes": ["The remaining notes are on the crystal's structure and ground state.", "Its volume ends 7% smaller than in the measured structure from which it began. The calculation leaves out thermal and zero-point expansion."], "on_the_method": {"known_error": "We have no test on crystals of molecules or on bands as narrow as its holes', whose masses depend strongly on the functional, and whose real carriers often hop as small polarons."}}, "run_times": {"this_property": ["r²SCAN+rVV10 single point with band energies, 5 runs (42 atoms, 3×3×3 k-mesh): from 11 s (bands at 71 k-points) to 21 s (bands at 274 k-points) on 16 vCPUs (AMD EPYC), summing to 85 s.", "BoltzTraP2, band interpolation and Boltzmann transport (42 atoms, 6 bands, 453 irreducible k-points): 7 s on 4 vCPUs (AMD EPYC).", "Together these used 23 vCPU-minutes."]}}